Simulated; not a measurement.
{"formula": "K3TmSc2S6", "space_group": "C2/m", "property": "Bader charges", "method": {"name": "r²SCAN, with Bader's analysis of the density", "program": "our DFT code", "known_error": "In our tests on ten compounds of lanthanides with 4f in the core, our DFT code's charge on the lanthanide was 0.03 to 0.08 e higher than VASP's, and no other element's differed by more."}, "notes": ["A Bader charge is not an oxidation state: in a salt it's usually smaller, and in an alloy it also counts how the atoms share the space.", "Our own script averages the atoms' charges, and gives any maximum of the density on a bond between two like atoms of a non-metal or metalloid to those atoms.", "The remaining notes are on the crystal's structure and ground state.", "Tm is calculated as trivalent, with its 4f electrons held in the core, so their moment and levels are left out. Its PAW file is pslibrary's, regenerated with an added f projector that was set by agreement with VASP.", "Tm's empty 4f level may really lie below the conduction band, and narrow the gap.", "The gap in r²SCAN is usually too narrow, unless a real 4f level lies inside it."], "structure": {"cell": {"a": 6.716, "b": 11.634, "c": 7.613, "beta": 107.12}, "sites": [["K", "2a", 0, 0, 0], ["K", "4g", 0, 0.3348, 0], ["Tm", "2d", 0, 0.5, 0.5], ["Sc", "4h", 0, 0.1668, 0.5], ["S", "4i", 0.223, 0, 0.695], ["S", "8j", 0.2362, 0.329, 0.6954]], "relaxed_in": "r²SCAN", "starting_structure": "a calculated one from the Alexandria database"}, "values": {"mean_charges_e": {"K": 0.8, "Tm": 1.98, "Sc": 1.9, "S": -1.37}, "mean_basin_volumes_Å3": {"K": 20.5, "Tm": 14.3, "Sc": 10.4, "S": 31.3}}, "ground_state": {"method": "r²SCAN", "program": "our DFT code", "energy_above_hull_meV_per_atom": 4, "magnetic_order_without_4f_moments": "none"}, "run_times": {"this_property": ["Our DFT code, r²SCAN single point with Bader charges (12 atoms, 180 k-points): 7 s on 16 vCPUs (Intel Xeon)."]}}